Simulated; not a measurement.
{"formula": "MgZn2WN4", "space_group": "I-42m", "property": "piezoelectric response", "method": {"name": "r²SCAN, from the Berry phases and stresses of strained cells, the Born charges and the vibrations at Γ, at 0 K", "program": "dft", "known_error": "In our tests of r²SCAN on three crystals like wurtzite, d₃₃ was 2 to 20% from the measured one, and a soft crystal's coefficients, or those whose electrons' and atoms' parts largely cancel, can be much further off."}, "notes": ["The coefficients are the independent ones of one domain, in Voigt's notation, with x along a and y in the plane of a and b. e is for a held strain, and d for a free crystal. Both change sign in the inverted crystal.", "The values leave out spin–orbit coupling.", "The remaining notes are on the crystal's structure and ground state.", "The gap in r²SCAN is typically 20 to 30% too narrow, by our tests."], "caution": "Some of these results are doubtful; see the notes after them.", "values": {"largest_longitudinal_e_C_per_m2": 0.39, "largest_longitudinal_d_pC_per_N": 2.1, "largest_shear_d_pC_per_N": 5.6, "size_of_hydrostatic_d_pC_per_N": 0.0, "largest_longitudinal_g_mV_m_per_N": 21.1, "largest_thickness_coupling_k2_percent": 0.5, "largest_shear_thickness_coupling_k2_percent": 1.5, "largest_clamped_film_e31f_C_per_m2": 0.52, "largest_harvesting_figure_GPa": 2.4, "e_C_per_m2": {"e14": -0.24, "e36": -0.52}, "d_pC_per_N": {"d14": -2.7, "d36": -5.6}, "elastic_constants_GPa": {"C11": 220, "C12": 119, "C13": 123, "C33": 197, "C44": 88.5, "C66": 92.2}}, "structure": {"cell": {"a": 4.699, "c": 8.965}, "sites": [["Mg", "2a", 0, 0, 0], ["Zn", "4d", 0, 0.5, 0.25], ["W", "2b", 0, 0, 0.5], ["N", "8i", 0.2305, 0.2305, 0.3804]], "relaxed_in": "r²SCAN", "starting_structure": "a calculated one from the Alexandria database"}, "ground_state": {"method": "r²SCAN", "program": "dft", "energy_above_hull_meV_per_atom": 10, "magnetic_order": "none"}, "notes_on_the_results": {"notes": ["The longitudinal e is largest in size along (x, y, z) = (0.58, 0.58, 0.58), at −0.39 C/m². Of that, +1.26 comes from the electrons with the atoms held, and −1.65 from the atoms' shifts.", "A plate's most nearly longitudinal thickness vibration has a coupling k² of up to 0.5%, with the plate's normal along (x, y, z) = (0.58, 0.58, 0.58). Along it, the static permittivity with the cell held is 11.4, and the stiffness against stretching is 272 GPa. A shear thickness vibration's k² is up to 1.5%, with the normal along (x, y, z) = (0.72, 0.00, 0.69). Its motion is along (x, y, z) = (0.00, 1.00, 0.00), with an e of 0.38 C/m² in size and a stiffness at zero field of 90.4 GPa. The static permittivity along that normal is 11.7.", "In a film that its substrate holds in the plane, the transverse coefficient e₃₁,f, which is the charge on its faces for a stretch in the plane, is up to 0.52 C/m² in size, with the film's normal along c. With that normal, e₃₁,f is −0.52 C/m² for a stretch along (x, y, z) = (0.71, 0.71, 0.00), against +0.52 for one across that. Of the −0.52, +1.14 comes from the electrons with the atoms held, and −1.66 from the atoms' shifts, to which the vibration at 719 cm⁻¹ (91% N, by kinetic energy) gives −0.84. The harvesting figure e₃₁,f²/ε is up to 2.4 GPa, with the normal along c, where the film's relative permittivity is 12.9.", "In size, the largest longitudinal d is 2.1 pC/N, along (x, y, z) = (0.58, 0.58, 0.58). The largest voltage coefficient g of a plate with electrodes on its faces, which is d over the free crystal's permittivity, both along its normal, is 21.1 mV m/N, along (x, y, z) = (0.59, 0.59, 0.55). The largest shear coefficient of any cut is 5.6 pC/N in size, with the field along c, and the shear in the plane normal to the field. The crystal isn't polar, so an equal pressure on all sides gives no polarisation.", "The electrons' and the atoms' parts largely cancel, so e and the figures that follow from it are rough."]}, "run_times": {"this_property": ["r²SCAN DFPT Γ-point phonons, permittivity and Born charges with their ground state (8 atoms, 147 k-points, further k-points of its own for the field's response): 15 s on 16 vCPUs (Intel Xeon).", "r²SCAN single point with Berry-phase polarisation, 5 runs (8 atoms, 6×6×6 k-mesh): 9 to 15 s each on 4 vCPUs (Intel Xeon), summing to 60 s.", "Together these used 8.0 vCPU-minutes."]}}